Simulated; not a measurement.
{"formula": "As2Te2O9", "space_group": "Cc", "property": "refractive index and optical absorption", "method": {"name": "r²SCAN by independent particles, moved to HSE06's gap, without excitons, local fields, phonons or spin–orbit coupling", "program": "dft", "known_error": "In our tests on 54 crystals with direct gaps over 1.2 eV, it missed the refractive index measured below the gap by 3% on average, while Abbe numbers were about a quarter too high, and absorption near the edge was often only half the measured."}, "notes": ["If p, d or f levels of Te form a band edge, spin–orbit coupling mixes them, which can brighten a weak or forbidden transition, though not one that parity forbids, and can shrink the spread between polarisations.", "The remaining notes are on the crystal's structure and ground state.", "The gap in r²SCAN is typically 20 to 30% too narrow, by our tests."], "caution": "Some of these results are doubtful; see the notes after them.", "values": {"refractive_index_at_long_wavelengths": 1.98, "electronic_permittivity": 3.9, "refractive_index_at_589_nm": 2.03, "refractive_index_at_589_nm_by_polarisation": {"at 27° from c": 1.98, "along b": 2.01, "at 13° from a": 2.09}, "birefringence_at_long_wavelengths": 0.1, "birefringence_at_589_nm": 0.115, "abbe_number": 27, "onset_of_direct_absorption_at_1_per_μm_eV": 4.67, "onset_above_band_gap_eV": 0.21, "onset_of_direct_absorption_at_10_per_μm_eV": 4.91, "direct_absorption_at_589_nm_per_μm": 0, "efficiency_of_an_ideal_solar_cell_0.5_μm_thick_by_direct_absorption_percent": 0.0}, "structure": {"cell": {"a": 5.562, "b": 14.016, "c": 9.927, "beta": 104.42}, "sites": [["As", "4a", 0, 0.0935, 0], ["As", "4a", 0.0626, 0.1878, 0.586], ["Te", "4a", 0.0276, 0.4645, 0.0559], ["Te", "4a", 0.2635, 0.2079, 0.2923], ["O", "4a", 0.0128, 0.1951, 0.4107], ["O", "4a", 0.0156, 0.2067, 0.9474], ["O", "4a", 0.0345, 0.294, 0.6602], ["O", "4a", 0.0881, 0.0924, 0.1769], ["O", "4a", 0.1932, 0.02, 0.9412], ["O", "4a", 0.2073, 0.4481, 0.4397], ["O", "4a", 0.3555, 0.1456, 0.6459], ["O", "4a", 0.3607, 0.3893, 0.1312], ["O", "4a", 0.483, 0.1121, 0.391]], "relaxed_in": "r²SCAN", "starting_structure": "a guess, made by putting other elements into another crystal's structure, and relaxing or resizing it with learned potentials"}, "ground_state": {"method": "r²SCAN", "program": "dft", "energy_above_hull_meV_per_atom": 9, "magnetic_order": "none"}, "notes_on_the_results": {"notes": ["Every transition is moved up by 0.87 eV, which makes the least direct gap 4.59 eV, as in HSE06. The band gap in HSE06 is 4.46 eV, and without phonons nothing is absorbed between the two.", "The transition across r²SCAN's least direct gap, at Γ, is weak: its Kane energy 2|p|²/m is 0.45 eV, as a mean over polarisations. That is summed over the 2 transitions within about 0.03 eV of the lowest. The first transition at that point whose mean Kane energy is 1 eV or more lies 1.17 eV higher.", "Some polarisation reaches 1 per μm at 4.62 eV, and at 4.77 eV all of them do, a spread of 0.15 eV. The first polarisation lies at 10° from a and the last perpendicular to the ab plane, 78° apart.", "Up to 12 eV, the mean ε₂, smoothed, has a peak of 5.8 at 6.9 eV.", "Spin–orbit coupling, which is left out, narrows the least direct gap by 0.09 eV, and may move the onsets by as much.", "The onsets share the error of HSE06's gap. In our tests on crystals other than halides to which it gave 4 to 6 eV, HSE06 missed 14 measured band gaps by 0.4 eV on average, nearly always too narrow, and 28 edges of absorption by as much, either way."]}, "run_times": {"this_property": ["HSE06 single point with band energies (26 atoms, 20 k-points, bands at 6 k-points): 66 s on 16 vCPUs (AMD EPYC).", "r²SCAN single point with independent-particle optics, 2 runs (26 atoms, 45 k-points): 55 s (1 k-point for the optics, 46 empty bands) and 16 min (80 empty bands) on 4 vCPUs (AMD EPYC).", "Together these used 86 vCPU-minutes."]}}